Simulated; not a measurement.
{"formula": "NaCd4P3", "space_group": "R-3m", "property": "refractive index and optical absorption", "method": {"name": "r²SCAN by independent particles, moved to HSE06's gap, without excitons, local fields, phonons or spin–orbit coupling", "program": "dft", "known_error": "In our tests on 54 crystals with direct gaps over 1.2 eV, it missed the refractive index measured below the gap by 3% on average, while Abbe numbers were about a quarter too high, and absorption near the edge was often only half the measured."}, "caution": "The crystal's structure or ground state is in some doubt; see the notes after the results.", "structure": {"cell": {"a": 4.346, "c": 33.447}, "sites": [["Na", "3a", 0, 0, 0], ["Cd", "6c", 0, 0, 0.2005], ["Cd", "6c", 0, 0, 0.4018], ["P", "3b", 0, 0, 0.5], ["P", "6c", 0, 0, 0.278]], "relaxed_in": "r²SCAN", "starting_structure": "a calculated one from the Open Quantum Materials Database"}, "values": {"refractive_index_at_long_wavelengths": 3.34, "electronic_permittivity": 11.1, "refractive_index_at_589_nm": 4.21, "refractive_index_at_589_nm_by_polarisation": {"across c": 4.22, "along c": 4.19}, "birefringence_at_long_wavelengths": 0.253, "birefringence_at_589_nm": 0.029, "abbe_number": null, "onset_of_direct_absorption_at_1_per_μm_eV": 0.74, "onset_above_band_gap_eV": 0.08, "onset_of_direct_absorption_at_10_per_μm_eV": 2.03, "direct_absorption_at_589_nm_per_μm": 13, "efficiency_of_an_ideal_solar_cell_0.5_μm_thick_by_direct_absorption_percent": 19.0}, "ground_state": {"method": "r²SCAN", "program": "dft", "energy_above_hull_meV_per_atom": 0, "magnetic_order": "none"}, "notes_on_the_results": {"notes": ["Every transition is moved up by 0.27 eV, which makes the least direct gap 0.65 eV, as in HSE06. That is also its band gap.", "The transition across r²SCAN's least direct gap, at Γ, is allowed: its Kane energy 2|p|²/m is 3.78 eV, as a mean over polarisations (5.7 across c and 0.00 along c). That is summed over the 2 transitions within about 0.03 eV of the lowest.", "Some polarisation reaches 1 per μm at 0.69 eV, and at 1.12 eV all of them do, a spread of 0.43 eV. By axis, it is first reached at 0.69 eV across c and 1.12 eV along c.", "Up to 8 eV, the mean ε₂, smoothed, has peaks of 11 at 2.4 eV, 15 at 3.6 eV and 14 at 4.6 eV.", "Light of 589 nm lies above the direct gap, so the index there is the real part of a complex one, which we haven't tested and which can change fast with the wavelength. The mean index doesn't rise from 656 nm to 486, where it is 3.85 and 3.49, so it has no Abbe number.", "Sunlight (AM1.5G) offers 61.1 mA/cm² above the band gap of 0.65 eV, of which a film 500 nm thick on a mirror, with no reflection at its front, absorbs 54.7. With only the radiative loss of a perfect absorber with that gap, a film's efficiency would be 19.0%.", "The onsets share the error of HSE06's gap. In our tests on 27 semiconductors to which it gave under 1 eV, HSE06 missed the measured gap by 0.2 eV on average.", "The remaining notes are on the crystal's structure and ground state.", "In r²SCAN, a gap as narrow as this crystal's is often half the real one, or less."]}, "run_times": {"this_property": ["HSE06 single point with band energies (8 atoms, 100 k-points, bands at 2 k-points): 23 s on 16 vCPUs (AMD EPYC).", "r²SCAN single point with independent-particle optics, 2 runs (8 atoms, 242 k-points): 14 s (1 k-point for the optics, 11 empty bands) and 4.2 min (35 empty bands) on 4 vCPUs (AMD EPYC).", "Together these used 24 vCPU-minutes."]}}